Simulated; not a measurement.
{"formula": "Mg2CuSi", "space_group": "Amm2", "property": "plasma frequency and Fermi velocity", "method": {"name": "r²SCAN", "program": "The DFT code and BoltzTraP2 26.3.1", "known_error": "In our tests on 28 metals, its plasma frequencies missed the measured ones by 13% in the median and were mostly too high, most of all in the magnets Fe and FeSn, at 1.7 and 2.6 times the measured."}, "notes": ["BoltzTraP2 interpolated the bands from 478 irreducible k-points. The sums over the Fermi surface are at 300 K, without spin–orbit coupling. The plasma frequency is Drude's, unscreened. All electrons are taken to have one mean free path λ, which isn't calculated. Correlations that make electrons heavier are left out."], "structure": {"cell": {"a": 4.06, "b": 3.341, "c": 9.934}, "sites": [["Mg", "2a", 0, 0, 0], ["Mg", "2b", 0.5, 0, 0.3167], ["Cu", "2a", 0, 0, 0.7209], ["Si", "2b", 0.5, 0, 0.5957]], "relaxed_in": "r²SCAN", "starting_structure": "a calculated one from the Alexandria database"}, "values": {"plasma_frequency_eV": 6.29, "rms_fermi_velocity_1e5_m_per_s": 9.36, "resistivity_times_mean_free_path_1e-16_ohm_m2": 12.7, "lowest_plasma_frequency_eV": 4.83, "highest_plasma_frequency_eV": 8.08, "resistivity_times_mean_free_path_along_best_axis_1e-16_ohm_m2": 8.57, "resistivity_times_mean_free_path_along_worst_axis_1e-16_ohm_m2": 20.2}, "ground_state": {"method": "r²SCAN", "program": "dft", "energy_above_hull_meV_per_atom": 143, "magnetic_order": "none"}, "notes_on_the_results": {"notes": ["The plasma frequency is 8.08 eV along b, 5.47 along a and 4.83 along c, with a root mean square of 6.29. On their own k-mesh, these sums have 0.29 states per eV and atom at the Fermi level.", "The resistivity times λ is 8.57 × 10⁻¹⁶ Ω m² along b, 14.2 along a and 20.2 along c, with a harmonic mean of 12.7."]}, "run_times": {"this_property": ["r²SCAN single point with band energies, 3 runs (4 atoms, 648 k-points): from 16 s (bands at 192 k-points) to 26 s (bands at 320 k-points) on 4 vCPUs (Intel Xeon), summing to 60 s.", "BoltzTraP2, band interpolation and Boltzmann transport, 2 runs (4 atoms, 3 bands): 6 s (192 irreducible k-points) and 11 s (478 irreducible k-points) on 4 vCPUs (AMD EPYC).", "Together these used 5.1 vCPU-minutes."]}}